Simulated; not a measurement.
{"formula": "NiTi2Te4", "space_group": "C2/m", "property": "relaxed structure and formation energy", "method": {"name": "r²SCAN", "program": "dft", "known_error": "On magnetic metals in our tests, it missed measured formation enthalpies by 0.08 eV per atom and volumes by 2% on average. Its competing phases and elements may have used any of our builds. Put on one zero, their energies agreed within 0.13 meV per atom in nine of ten, but about one magnetic run in fifty ended in another state."}, "notes": ["A learned potential took the relaxation's first steps, and DFT finished it. No distortion of lower symmetry was looked for, except any that an order of spins or orbitals brings, so the crystal may be unstable against one.", "The values with spin–orbit coupling rest on a further run, with no atom moved and the spins started along c. All the others leave it out.", "The hull is built from a list of measured and predicted phases of these elements, in the same method. Most of those were relaxed by a learned potential and then loosely by DFT, which in a few left the potential's cell as it was.", "In our tests the cohesive energies of 22 transition metals missed by 0.4 eV per atom on average, and a compound carries its elements' errors in proportion.", "The states at the Fermi level are averaged over about 0.1 eV.", "A label such as Te1 counts that element's sites, in the structure's order.", "Our list of phases has no other structure of this formula, so none was compared.", "r²SCAN can give a metal moments that are too large, or that the real one lacks, and can choose the wrong order."], "structure": {"cell": {"a": 14.19, "b": 3.869, "c": 6.71, "beta": 117.49}, "sites": [["Ni", "2a", 0, 0, 0], ["Ti", "4i", 0.2511, 0, 0.2672], ["Te", "4i", 0.1138, 0, 0.4503], ["Te", "4i", 0.378, 0, 0.0424]], "relaxed_in": "r²SCAN", "before_relaxation": {"source": "a calculated one from the Alexandria database", "space_group": "C2/m", "cell": {"a": 14.152, "b": 3.853, "c": 6.641, "beta": 117.46}, "sites": [["Ni", "2a", 0, 0, 0], ["Ti", "4i", 0.2484, 0, 0.2641], ["Te", "4i", 0.1123, 0, 0.4524], ["Te", "4i", 0.3805, 0, 0.048]]}}, "values": {"formation_energy_eV_per_atom": -0.646, "energy_above_hull_meV_per_atom": 92, "cohesive_energy_eV_per_atom": 3.95, "band_gap_eV": 0.0, "states_at_fermi_level_per_eV_per_atom": 0.47, "unenhanced_sommerfeld_coefficient_mJ_per_K2_per_mol_of_atoms": 1.12, "density_g_per_cm3": 6.76, "volume_Å3_per_atom": 23.34, "magnetic_order": "ferrimagnetic", "kind_of_order_is_decided_in_this_method": true, "net_moment_μB_per_formula_unit": 0.06, "formation_energy_with_spin_orbit_eV_per_atom": -0.64, "band_gap_with_spin_orbit_eV": 0.0, "states_at_fermi_level_with_spin_orbit_per_eV_per_atom": 0.48, "dimensions_of_bonding": 3, "is_polar": false, "nearest_neighbours_Å": {"Ni–Te": 2.69, "Ti–Te": 2.74}, "neighbours": {"Ni": "6 Te (2 at 2.69 and 4 at 2.70 Å) [NiTe₆ octahedron]", "Ti": "6 Te at 2.74 to 2.83 Å [TiTe₆ octahedron, angles 87 to 96°]", "Te1": "1 Ni at 2.69 Å and 3 Ti (1 at 2.74 and 2 at 2.77 Å)", "Te2": "2 Ni at 2.70 Å and 3 Ti (2 at 2.81 and 1 at 2.83 Å)"}, "shortest_distances_of_other_pairs_Å": {"Ni–Ti": 3.16, "Ti–Ti": 3.69, "Ni–Ni": 3.87}, "lowest_mixture_of_other_formulas": [{"formula": "NiTiTe2", "space_group": "Pmna", "share_of_atoms": 0.571, "formation_energy_eV_per_atom": -0.673, "structure_is_from": "OQMD"}, {"formula": "TiTe2", "space_group": "P-3m1", "share_of_atoms": 0.429, "formation_energy_eV_per_atom": -0.826, "structure_is_from": "the Materials Project"}], "energy_above_that_mixture_meV_per_atom": 92}, "notes_on_the_results": {"notes": ["Through its 6 Te, Ni shares faces with 2 Ti, edges with 2 Ni, and corners with 12 Ti. Through its 6 Te, Ti shares a face with 1 Ni, edges with 6 Ti, and corners with 6 Ni.", "The formation energy is relative to ferromagnetic fcc Ni, ω-Ti (lower in r²SCAN than its usual form) and trigonal Te.", "The relaxed crystal is itself among the listed phases, one built by analogy with a form of NiTi₂S₄."]}, "run_times": {"relaxation_and_ground_state": ["The learned potential PET-OMat, first guess at the structure, which DFT may not use (7 atoms): 10 s on 4 vCPUs (AMD EPYC).", "r²SCAN single point (7 atoms, 60 k-points, spin-polarised): 28 s on 4 vCPUs (AMD EPYC).", "r²SCAN relaxation, 2 runs (spin-polarised, 6 steps): 16 s (7 atoms, 240 k-points) and 26 s (14 atoms, 135 k-points) on 16 vCPUs (AMD EPYC).", "r²SCAN single point (7 atoms, 288 k-points, light settings): 11 s on 4 vCPUs (AMD EPYC).", "r²SCAN single point, 17 runs (spin-polarised): from 9 s (7 atoms, 288 k-points, light settings) to 43 s (14 atoms, 144 k-points, light settings) on 16 vCPUs, summing to 4.9 min.", "r²SCAN single point with band energies (7 atoms, 640 k-points, bands at 372 k-points, spin-polarised): 1.9 min on 16 vCPUs (Intel Xeon).", "r²SCAN single point with density of states (7 atoms, 135 k-points, 1,080-point k-mesh for the density of states, spin-polarised): 14 s on 16 vCPUs (AMD EPYC).", "r²SCAN+SOC single point with density of states (7 atoms, 135 k-points, 1,080-point k-mesh for the density of states): 41 s on 16 vCPUs (AMD EPYC).", "Together these used 2.3 vCPU-hours."]}}